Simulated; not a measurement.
{"formula": "BaAs2S4", "space_group": "P1", "property": "relaxed structure and formation energy", "method": {"name": "r²SCAN+rVV10", "program": "dft"}, "notes": ["The hull is built from a list of measured and predicted phases of these elements, in the same method. Most of those were relaxed by a learned potential and then loosely by DFT, which in a few left the potential's cell as it was.", "A label such as As1 counts that element's sites, in the structure's order.", "The formation energy is relative to bcc Ba, grey As and orthorhombic S₈.", "The gap in r²SCAN+rVV10 is typically 20 to 30% too narrow, by our tests."], "caution": "Some of these results are doubtful; see the notes after them.", "values": {"formation_energy_eV_per_atom": -0.837, "energy_above_hull_meV_per_atom": 67, "cohesive_energy_eV_per_atom": 3.79, "band_gap_eV": 2.16, "gap_is_direct": false, "least_direct_gap_eV": 2.18, "density_g_per_cm3": 3.64, "volume_Å3_per_atom": 27.06, "magnetic_order": "none", "dimensions_of_bonding": 3, "is_polar": true, "nearest_neighbours_Å": {"As–S": 2.17, "Ba–S": 3.15}, "neighbours": {"Ba": "7 S at 3.15 to 3.37 Å and 5 As at 3.67 to 4.20 Å [1 more S at 4.19 Å]", "As1 and As2": "3 S at 2.17 to 2.34 Å and 2 Ba at 3.67 to 4.20 Å", "S1": "2 As at 2.29 and 2.34 Å (111° apart) and 2 Ba at 3.30 and 3.37 Å", "S2 and S4": "1 As at 2.17 to 2.19 Å and 2 Ba at 3.15 to 3.32 Å", "S3": "2 As at 2.30 Å (93° apart) and 1 Ba at 3.26 Å"}, "lowest_mixture_of_other_formulas": [{"formula": "Ba2As2S5", "space_group": "Pca2_1", "share_of_atoms": 0.643, "formation_energy_eV_per_atom": -1.307, "structure_is_from": "the Materials Project"}, {"formula": "As2S3", "space_group": "P2_1/c", "share_of_atoms": 0.357, "formation_energy_eV_per_atom": -0.172, "structure_is_from": "the Materials Project"}], "energy_above_that_mixture_meV_per_atom": 65}, "structure": {"cell": {"a": 5.778, "b": 5.642, "c": 6.16, "alpha": 102.88, "beta": 89.36, "gamma": 104.34}, "sites": [["Ba", "1a", 0, 0, 0], ["As", "1a", 0.5299, 0.319, 0.6754], ["As", "1a", 1.0403, 0.572, 0.4651], ["S", "1a", 0.1385, 0.2231, 0.55], ["S", "1a", 0.5023, 0.95, 0.747], ["S", "1a", 0.675, 0.3106, 0.3256], ["S", "1a", 1.2056, 0.5906, 0.1484]], "relaxed_in": "r²SCAN+rVV10", "before_relaxation": {"source": "a calculated one from the Alexandria database", "space_group": "P1", "cell": {"a": 6.017, "b": 6.051, "c": 6.448, "alpha": 97.28, "beta": 101.63, "gamma": 100.04}, "sites": [["Ba", "1a", 0, 0, 0], ["As", "1a", 0.4389, 0.2767, 0.6796], ["As", "1a", 0.8806, 0.4825, 0.4373], ["S", "1a", 0.0409, 0.1685, 0.5314], ["S", "1a", 0.4475, 0.9437, 0.7856], ["S", "1a", 0.527, 0.2319, 0.3429], ["S", "1a", 0.9543, 0.5075, 0.1195]]}}, "notes_on_the_results": {"notes": ["DFT reaches this structure both by itself and after a learned potential has taken the relaxation's first steps. No distortion of lower symmetry was looked for, except any that an order of spins or orbitals brings, so the crystal may be unstable against one.", "The crystal's relaxation moved far from the starting structure.", "Through its 7 S, Ba shares a face with 1 As, an edge with 1 As, and corners with 6 Ba and 5 As. Through its 3 S, As1 shares an edge with 1 Ba, and corners with 3 Ba and 2 As (As–S–As 93 to 111°). Through its 3 S, As2 shares a face with 1 Ba, and corners with 2 Ba and 2 As (As–S–As 93 to 111°).", "The crystal lies 67 meV per atom above another structure of this formula, one built by analogy with a form of BaSb₂S₄, in space group P2_1/c. That structure has a formation energy of −0.904 eV per atom and 24.8 Å³ per atom, and is listed with 56 atoms in its primitive cell. On its own mesh of k-points, that structure's gap is 1.6 eV in r²SCAN+rVV10.", "No moments survive from a start with parallel spins.", "The band gap is indirect, from a point near k = (0.08, 0.49, −0.08) to a point near k = (0.06, 0.43, −0.11). At their nearest, the two edges' k-points lie 0.10 Å⁻¹ apart. The least direct gap lies at a point near k = (0.09, 0.47, −0.11). Here k is in the reciprocal axes of the conventional cell."], "on_the_method": {"known_error": "On compounds with a large volume per atom in our tests, it missed measured formation enthalpies by 0.06 eV per atom and volumes by 1.7% on average. Its competing phases and elements may have used any of our builds. Put on one zero, their energies agreed within 0.13 meV per atom in nine of ten, but about one magnetic run in fifty ended in another state."}}, "run_times": {"relaxation_and_ground_state": ["The learned potential PET-MAD, first guess at the structure, which DFT may not use (7 atoms): 13 s on 4 vCPUs (AMD EPYC).", "r²SCAN+rVV10 single point, 2 runs (7 atoms, 48 k-points, spin-polarised): 22 to 23 s each on 4 vCPUs (AMD EPYC).", "r²SCAN+rVV10 single point (7 atoms, 210 k-points): 9 s on 16 vCPUs (AMD EPYC).", "r²SCAN+rVV10 relaxation, 3 runs (7 atoms): from 6 s (48 k-points, 2 steps) to 17 s (48 k-points, 13 steps) on 16 vCPUs (AMD EPYC), summing to 35 s.", "r²SCAN+rVV10 relaxation (7 atoms, 36 k-points, 2 steps): 10 s on 4 vCPUs (AMD EPYC).", "r²SCAN+rVV10 single point with band energies (7 atoms, 48 k-points, bands at 216 k-points): 9 s on 16 vCPUs (AMD EPYC).", "r²SCAN+rVV10 single point with band energies, 3 runs (7 atoms, 48 k-points): from 12 s (bands at 15 k-points) to 27 s (bands at 75 k-points) on 4 vCPUs (AMD EPYC), summing to 58 s.", "Together these used 23 vCPU-minutes."]}}